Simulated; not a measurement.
{"formula": "Ga2Te2BrCl", "space_group": "Cm", "property": "Bader charges", "method": {"name": "r²SCAN+rVV10, with Bader's analysis of the density", "program": "our DFT code", "known_error": "In our tests on over 100 crystals, our DFT code's and VASP's mean charges of an element differed by 0.01 e in the median, and by about 0.3 e at most, in perchlorates, where our DFT code's match a calculation with all the electrons."}, "notes": ["Sites are numbered by element in the order of the structure's list, and are given only where an element's atoms differ by 0.05 e or more.", "A Bader charge is not an oxidation state: in a salt it's usually smaller, and in an alloy it also counts how the atoms share the space.", "Our own script averages the atoms' charges, and gives any maximum of the density on a bond between two like atoms of a non-metal or metalloid to those atoms.", "The values leave out spin–orbit coupling.", "The remaining notes are on the crystal's structure and ground state.", "The gap in r²SCAN+rVV10 is typically 20 to 30% too narrow, by our tests.", "With spin–orbit coupling a gap in r²SCAN+rVV10 is usually too narrow, so it needn't be nearer the real one than the gap without."], "caution": "The crystal's structure or ground state is in some doubt; see the notes after the results.", "values": {"mean_charges_e": {"Ga": 0.95, "Te": -0.39, "Br": -0.51, "Cl": -0.6}, "charges_of_unlike_sites_e": {"Ga1": 0.91, "Ga2": 0.99}, "mean_basin_volumes_Å3": {"Ga": 15.7, "Te": 42.9, "Br": 38.2, "Cl": 34.3}}, "structure": {"cell": {"a": 15, "b": 4.061, "c": 6.244, "beta": 93.28}, "sites": [["Ga", "2a", 0, 0, 0], ["Ga", "2a", 0.3279, 0, 0.0767], ["Te", "2a", 0.4928, 0, 0.2702], ["Te", "2a", 0.835, 0, 0.8069], ["Br", "2a", 0.1099, 0, 0.757], ["Cl", "2a", 0.2244, 0, 0.304]], "relaxed_in": "r²SCAN+rVV10", "starting_structure": "a calculated one from the Open Quantum Materials Database"}, "ground_state": {"method": "r²SCAN+rVV10", "program": "our DFT code", "energy_above_hull_meV_per_atom": 50, "magnetic_order": "none"}, "notes_on_the_results": {"notes": ["The remaining notes are on the crystal's structure and ground state.", "The crystal's relaxation moved far from the starting structure."]}, "run_times": {"this_property": ["Our DFT code, r²SCAN+rVV10 single point with Bader charges (6 atoms, 200 k-points): 44 s on 4 vCPUs (Intel Xeon)."]}}